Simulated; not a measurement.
{"formula": "TaMn3Rh4", "space_group": "P4/mmm", "property": "optical response and colour of a metal", "method": {"name": "r²SCAN", "program": "dft", "known_error": "In our tests on 21 metals, its reflectance near 633 nm missed the measured one by 4 percentage points in the median, but by 19 to 28 in copper, TiN and AuAl₂, and in an earlier test by 38 in VN."}, "notes": ["The spectrum is that of independent particles, without local fields or spin–orbit coupling. The free electrons' damping isn't calculated, but taken as 0.1 eV. The transitions between bands are smeared by 0.1 eV, and their lifetimes, which would smooth peaks and dips, are left out.", "A reflectance is a flat surface's at normal incidence, and the colour is that of its mirror reflection in daylight. They and ε are means over polarisations. The film is free-standing and has that mean ε, and the sunlight is AM1.5G. The sphere is far smaller than the wavelength, and a value for a range is a mean over photon energy. The dip is the lowest clear local minimum from 390 to 750 nm, and its place is only rough.", "These are the figures of the magnetic order that is given, and can change much with that order. The plasma energy and colour can be far off if the moments are false.", "The lowest plasmon is taken as the first energy at which ε₁ rises through zero with an ε₂ under 2, or under 5 if that zero is sharp. The strongest peak of energy loss can lie far higher. Over 8 eV ε₁ often grazes zero, so the plasmon can be many eV wide, and another zero could have counted. Its energy hasn't been tested against measurement.", "The remaining notes are on the crystal's structure and ground state.", "r²SCAN can give a metal moments that are too large, or that the real one lacks, and can choose the wrong order.", "r²SCAN's large moments on Mn made several metals' volumes over 5% too large in our tests."], "structure": {"cell": {"a": 4.35, "c": 6.162}, "sites": [["Ta", "1a", 0, 0, 0], ["Mn", "1b", 0, 0, 0.5], ["Mn", "1c", 0.5, 0.5, 0], ["Mn", "1d", 0.5, 0.5, 0.5], ["Rh", "4i", 0, 0.5, 0.2482]], "relaxed_in": "r²SCAN", "starting_structure": "a calculated one from the Alexandria database"}, "values": {"unscreened_plasma_energy_of_free_electrons_eV": 2.84, "least_unscreened_plasma_energy_over_polarisations_eV": 2.13, "polarisation_of_plasmon_and_onset": "across c", "lowest_plasmon_eV": 21.64, "interband_onset_eV": null, "reflectance_percent": {"450 nm": 50, "550 nm": 55, "633 nm": 59, "650 nm": 59}, "permittivity_at_633_nm": {"ε1": 0.0, "ε2": 28}, "dip_in_reflectance": {"wavelength_nm": 480, "reflectance_percent": 49}, "interband_ε2": {"0.5 eV": 30, "0.75 eV": 30, "1 eV": 37, "1.25 eV": 42, "1.5 eV": 39, "2 eV": 26, "3 eV": 21, "5 eV": 11}, "colour_CIELAB": {"L*": 79, "a*": 2, "b*": 4, "C*": 5}, "sunlight_absorbed_by_an_opaque_piece_percent": 43, "daylight_through_a_10_nm_film_percent": 20, "width_of_hyperbolic_range_eV": 0.0, "absorption_of_a_small_sphere_in_water_um2_per_um3": {"400 to 700 nm": 12, "700 to 1350 nm": 3.1}, "mean_interband_ε2_from_800_to_2500_nm": 36}, "ground_state": {"method": "r²SCAN", "program": "dft", "energy_above_hull_meV_per_atom": 0, "magnetic_order": "ferromagnetic"}, "notes_on_the_results": {"notes": ["The free electrons' plasma energy is 2.84 eV (3.1 across c and 2.1 along c). The plasmon is given for light polarised across c, where the crystal conducts best. That polarisation's ε₁ first rises through zero at 0.50 eV, but with an ε₂ of 35 that is too damped to count as a plasmon. The lowest zero that is sharp, or has little loss, is the plasmon at 21.64 eV.", "Up to 8 eV, the mean ε₂ of the transitions between bands has a local peak of 44 at 1.3 eV. For light polarised across c, the ε₂ of the transitions between bands is already over 1 at 0.3 eV, the lowest energy that is looked at, so no onset is given. A clear window, in which it stays under 1 just above the plasmon, is looked for only where the plasmon lies under 5 eV.", "At 633 nm, depending on the polarisation, it reflects 57% across c and 62% along c, a contrast of 5 points.", "The absorption of a small sphere of it in water has no strong, clear peak between 0.5 and 5 eV, but rises to 48 μm² per μm³ by 5 eV. The sphere's plasmon needs ε₁ near −3.5 and a small ε₂.", "From 1.68 eV to 2.45 eV, ε₁ is negative for one polarisation and positive for another, and that is the widest of several such stretches. But to count as hyperbolic it has to be larger in size than ε₂ in both, and no such range is 0.05 eV wide. Within that stretch it comes nearest at 2.35 eV, where ε is 1.8 + 19i across c and −2.0 + 20i along c."]}, "run_times": {"this_property": ["r²SCAN single point with independent-particle optics (8 atoms, 720 k-points, 180-point k-mesh for the optics, 148 bands, k·p interpolation between the k-points, spin-polarised): 2.3 min on 4 vCPUs (AMD EPYC)."]}}